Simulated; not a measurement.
{"formula": "LaPdAg", "space_group": "Pmma", "property": "orbital make-up of the electronic states", "method": {"name": "r²SCAN, with Löwdin's projections of the states", "program": "our DFT code", "known_error": "In our tests on 61 crystals, our DFT code and VASP agreed within 0.05 eV on a centre and 1 point on a share nine times in ten, but another choice of orbitals often changes a share by 10 to 60% of itself, and typically moves a centre by 0.1 eV, or by 0.3 for an early metal's d and 0.7 for a metal's p."}, "notes": ["Our DFT code projects the states on free atoms' orbitals, made orthogonal by Löwdin's method, and our own script averages over energy, so counts and shares are approximate.", "A shell's centre is the mean energy of the middle 80% of its filled states, over all its element's atoms, and its marks are the means around their 10% and 90% points. Its count includes its share of the bonds, so a formally empty shell has one too.", "Energies are from the Fermi level, and states are counted down to −12 eV, or −17 for La 5d. A shell may have gaps between its marks, so its centre is a mean and needn't be a level. Weight in a distant band can pull a mark far out, and the centre too.", "Densities of states are of both spins, and are converged to about 5%, except beside narrow peaks and in dips. Those at the Fermi level are averaged over about 0.1 eV, so beside a steep edge they take in its tail.", "The rest of the states lies in shells that aren't named, such as most elements' outer s, or in no orbital, as between the atoms. Most metals' empty p shells aren't projected on, so their neighbours' counts and shares take in part of that weight.", "The d shell of La is wide enough to take in part of the neighbours' states, so its weight in the filled states and at the Fermi level can be too high.", "The f shell of La is empty in the free atom, so its count is mixed in from other states, and its weight in the filled states and at the Fermi level depends much on the projection."], "caution": "The crystal's structure or ground state is in some doubt; see the notes after the results.", "structure": {"cell": {"a": 4.582, "b": 3.742, "c": 8.303}, "sites": [["La", "2e", 0.25, 0, 0.2178], ["Pd", "2f", 0.25, 0.5, 0.9094], ["Ag", "2f", 0.25, 0.5, 0.584]], "relaxed_in": "r²SCAN", "starting_structure": "a calculated one from the Alexandria database"}, "values": {"filled_shells": {"La 5d": {"electrons_per_atom": 2.0, "centre_eV": -2.39, "lower_mark_eV": -4.8, "upper_mark_eV": -0.3}, "La 4f": {"electrons_per_atom": 0.2, "centre_eV": -2.24, "lower_mark_eV": -4.5, "upper_mark_eV": -0.2}, "Pd 4d": {"electrons_per_atom": 9.3, "centre_eV": -3.11, "lower_mark_eV": -4.3, "upper_mark_eV": -2.0}, "Ag 4d": {"electrons_per_atom": 9.8, "centre_eV": -4.97, "lower_mark_eV": -5.8, "upper_mark_eV": -3.8}}, "states_at_the_fermi_level_per_eV_per_atom": 0.6, "mean_states_per_eV_per_atom_in_ranges_from_the_fermi_level": {"−1.5 to 0 eV": 0.42, "−0.3 to 0 eV": 0.44, "0 to 0.3 eV": 0.77, "0 to 1.5 eV": 0.93}, "shares_at_the_fermi_level_percent": {"La 5d": 55, "Pd 4d": 7, "La 4f": 5, "Ag 4d": 2, "the rest": 30}, "states_at_the_fermi_level_per_eV_per_atom_of_its_element": {"La 5d": 1.0, "La 4f": 0.099, "Pd 4d": 0.13, "Ag 4d": 0.039}}, "ground_state": {"method": "r²SCAN", "program": "our DFT code", "energy_above_hull_meV_per_atom": 51, "magnetic_order": "none"}, "notes_on_the_results": {"notes": ["Within 1.5 eV of the Fermi level the density of states, per eV and atom and averaged over about 0.1 eV, is highest (1.61) at +1.45 eV. Within 1.5 eV of the Fermi level it is lowest (0.31) at −0.55 eV.", "The remaining notes are on the crystal's structure and ground state.", "The crystal lies 51 meV per atom above another structure of this formula, one built by analogy with a form of PrPdGa, in space group Pnma."]}, "run_times": {"this_property": ["Our DFT code, r²SCAN single point with density of states (6 atoms, 400 k-points, 2,016-point k-mesh for the density of states): 30 s on 16 vCPUs (Intel Xeon)."]}}